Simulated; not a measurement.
{"formula": "SbOF3", "space_group": "Imma", "property": "band gap", "method": {"name": "HSE06, without phonons or spin–orbit coupling, but for the values that name the coupling", "program": "dft", "known_error": "In our tests on crystals other than halides to which it gave 4 to 6 eV, HSE06 missed 14 measured band gaps by 0.4 eV on average, nearly always too narrow, and 28 edges of absorption by as much, either way."}, "notes": ["The change that spin–orbit coupling makes to the gap is from HSE06 made self-consistent with it."], "caution": "The crystal's structure or ground state is in some doubt; see the notes after the results.", "values": {"band_gap_eV": 4.09, "gap_type": "direct", "valence_top_at": "Γ", "conduction_bottom_at": "Γ", "least_direct_gap_eV": 4.09, "band_gap_with_spin_orbit_eV": 4.09, "least_direct_gap_with_spin_orbit_eV": 4.09}, "structure": {"cell": {"a": 6.158, "b": 7.464, "c": 5.718}, "sites": [["Sb", "4c", 0.25, 0.25, 0.25], ["O", "4e", 0, 0.25, 0.0469], ["F", "4e", 0, 0.25, 0.4922], ["F", "8g", 0.25, -0.0022, 0.25]], "relaxed_in": "r²SCAN+rVV10", "starting_structure": "a calculated one from the Alexandria database"}, "ground_state": {"method": "r²SCAN+rVV10", "program": "dft", "energy_above_hull_meV_per_atom": 95, "band_gap_eV": 2.75, "band_gap_with_spin_orbit_eV": 2.76, "magnetic_order": "none"}, "notes_on_the_results": {"notes": ["The remaining notes are on the crystal's structure and ground state.", "Another structure of this formula, one built by analogy with a form of IOF₃, in space group P2_12_12_1, whose strongest bonds, judged by their lengths, form a three-dimensional network, lies 89 meV per atom below the crystal."]}, "run_times": {"this_property": ["HSE06 single point, 2 runs (10 atoms): 4 s (3×3×3 k-mesh) and 8 s (4×4×4 k-mesh) on 16 vCPUs (AMD EPYC).", "HSE06+SOC single point (10 atoms, 3×3×3 k-mesh): 14 s on 16 vCPUs (AMD EPYC).", "Together these used 6.9 vCPU-minutes."]}}